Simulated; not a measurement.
{"film": "amorphous In–Ga–Zn oxide (In:Ga:Zn = 3:2:1)", "defect": "an oxygen vacancy", "method": "Plane-wave PAW DFT in VASP 6.6.1, with the potentials In_d, Ga_d_GW, Zn, O and H, at 450 eV, in a periodic amorphous cell of about 72 metal atoms, made self-consistent at the one k-point (¼, ¼, ¼). Each run begins with a rough one in PBEsol, which in a charged cell gives a BRMIX warning, as it starts from neutral atoms. Every run is a single point at a structure that r²SCAN relaxed in our DFT code, in a cell that a learned potential had quenched. A defect's structure is a minimum from a search about one site. It needn't be the lowest there, nor its charge the stable one. The cell has one defect for about 100 O, and a uniform background cancels any charge. Its O are matched to the perfect film's by the least movement, which also names any vacant site, and a distance from the defect is from the nearest of that site and its H. r²SCAN and LAK are meta-GGAs, and HSE06 is a screened hybrid. A hyperfine coupling, as ESR or ENDOR sees it, is between the cell's one unpaired electron and a nucleus, with the atoms at rest, scalar relativity and no spin–orbit coupling. It has an isotropic (Fermi contact) part and a dipolar one, and its principal values include both. The core's polarisation is included for O, and left out for the metals. The nuclear g-factors are 5.586 for ¹H, −0.758 for ¹⁷O, 1.231 for ¹¹⁵In, 1.344 for ⁶⁹Ga and 0.350 for ⁶⁷Zn, from PySCF's table. An atom's spin is that within its own sphere, so the atoms' spins add up to less than one, and H's small sphere holds only about 37% of a neutral H atom's. The spread is the share of the atoms over which the spin lies, by the participation ratio of their spins' sizes. The pattern's standard deviation is that in field of all the ESR lines together, resolved splittings included, from the couplings of all the cell's In, Ga and H, taken as those isotopes, over all directions, at a g of 2 and in a much greater field. It isn't one line's width, and where one nucleus gives most of it, ESR may see separate lines. In, Ga and Zn count as bonded to O within 2.65, 2.35 and 2.5 Å, and to H within 2.45, 2.2 and 2.25, and H to O within 1.3. Sites with no such form, which can be most of them, give no value. Two sites that lead to one form count once, and a quantity is over those that have it in all its methods.", "film's_making": "The film is modelled by 8 cubic, periodic and stoichiometric cells of 174 atoms, with no surface and no hydrogen of their own. A learned potential cooled each from a melt, at 10 K/ps from 1,900 to 700 K, at no pressure. r²SCAN relaxed the cells to zero pressure, though a cube keeps a shear stress of about 1 GPa, and aged them: it put a vacancy (neutral, and +2) or a proton at each O, or a hydride beside each metal atom, relaxed, undid that and relaxed again, and kept any form that was over 0.04 eV lower with no O–O or metal–metal bond. A wider search can still find lower ones. A sputtered or ALD film isn't made so, and its structure may differ.", "known_errors": "Such a form is almost never the stable one, and many sites have none. Of about 2,100, 99% lay over the mean of the two neighbouring charges in HSE06, and a neutral H atom by 1.7 to 3.2 eV. In eight small radicals in r²SCAN, each element's largest principal values were on average within 3% of those of PySCF with all electrons. In another, whose spin lies in a p orbital of O, r²SCAN's isotropic part there was 50% too large, and HSE06's 4%. At a Zn with spin in its d shell, the core's term that is left out can exceed the isotropic coupling. In six defects' cells in r²SCAN, four k-points moved the largest isotropic coupling by at most 3%, though in three the gap closed, so a larger cell, which wasn't tried, might not hold the electron so. LAK's and HSE06's values are at r²SCAN's structure, and would differ at their own. No second code has repeated a film.", "lab_check": "Against the largest principal values at ten nuclei, of interstitial Zn in ZnSe, H in CaF₂, muonium in MgO and the radicals ZnH, GaO and InO, HSE06's median miss was 5%, with eight within 30%, which passes our bars of 15% and three quarters. r²SCAN's was 5%, and LAK's 6%. But the only Ga and In among them, in GaO and InO, were 46 and 68% too small in HSE06, 30 and 44% in r²SCAN, and 10 and 12% in LAK. We found no measured coupling of a vacancy, or in a film.", "summary_of": "Hyperfine couplings", "density_g/cm³": 6.15, "cells": 8, "the standard deviation of the whole ESR pattern at charge +1, in mT": {"values": 17, "how_many_of_those_are_of_a_form_that": {"lies over another that a wider search found at its site": 1, "is shallow in r²SCAN, and may ionise in a larger cell": 11}, "mean": {"r²SCAN": 186.1, "LAK": 192.2, "HSE06": 204.2}, "standard_deviation": {"r²SCAN": 122.7, "LAK": 132.9, "HSE06": 141.1}, "least": {"r²SCAN": 37.8, "LAK": 37.1, "HSE06": 38.4}, "most": {"r²SCAN": 451.8, "LAK": 473.2, "HSE06": 483.5}}, "¹¹⁵In's isotropic coupling at the metal with the most spin at charge +1, in MHz": {"values": 8, "how_many_of_those_are_of_a_form_that": {"is shallow in r²SCAN, and may ionise in a larger cell": 7}, "mean": {"r²SCAN": 2802, "LAK": 2960, "HSE06": 3153}, "standard_deviation": {"r²SCAN": 863, "LAK": 978, "HSE06": 985}, "least": {"r²SCAN": 1672, "LAK": 1633, "HSE06": 1774}, "most": {"r²SCAN": 4391, "LAK": 4605, "HSE06": 4702}, "mean_by_the_atom's_neighbours,_or_for_a_hydroxyl's_H_by_its_O's": {"4 O (5 values)": {"r²SCAN": 2718, "LAK": 2809, "HSE06": 2983}, "5 O (3 values)": {"r²SCAN": 2942, "LAK": 3211, "HSE06": 3437}}}, "⁶⁹Ga's isotropic coupling at the metal with the most spin at charge +1, in MHz": {"values": 9, "how_many_of_those_are_of_a_form_that": {"lies over another that a wider search found at its site": 1, "is shallow in r²SCAN, and may ionise in a larger cell": 4}, "mean": {"r²SCAN": 1677, "LAK": 1749, "HSE06": 1733}, "standard_deviation": {"r²SCAN": 779, "LAK": 826, "HSE06": 801}, "least": {"r²SCAN": 743, "LAK": 744, "HSE06": 770}, "most": {"r²SCAN": 3140, "LAK": 3286, "HSE06": 3248}}}